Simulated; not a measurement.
{"title": "A matched pair for the selective deposition of Al₂O₃: AlMe₂(OiPr), with no inhibitor, on Cu(111) and on SiOCH", "precursor": "AlMe₂(OiPr) [isopropoxodimethylaluminium]", "series": ["Selective deposition: each precursor, with no inhibitor, on two surfaces. The first is bare Cu(111), and the second is methylated amorphous SiO₂ (a model of SiOCH), with 2.8 Si–CH₃ and 1.4 OH per nm²", "Selective deposition: AlMe₂(OiPr) [isopropoxodimethylaluminium], with no inhibitor, on two surfaces. The first is bare Cu(111), and the second is each member in turn"], "method": "Plane-wave PAW DFT, on periodic slabs. Learned potentials quenched any glass and proposed the poses and paths, and r²SCAN+rVV10 refined the lowest, so it gives the structures, bond lengths and charges. The other functionals' energies are single points on those structures, with hybrids only where the slab has a gap. A lower pose or path may exist, and only a few sorts of first reaction were searched.", "known_errors": "Such calculations failed our test of whether they predict a measured selectivity. A kinetic rule, which we fixed beforehand, turned their energies into a call of growth on one surface, on the other, or with no selectivity. It was right for 22 of 50 published cases (44%), where always saying “no selectivity” is right for 25. Of the 25 selective cases it got 6 and had 3 backwards, and it called 9 of the other 25 selective. Where all the functionals agreed it was right for 19 of 38. On 24 further cases it got 11, as does that same guess. This tests the slabs, the energies and that rule together, and says nothing of any one energy's accuracy. The simpler comparisons of rates that are given here weren't tested themselves, and neither they nor the methods' agreement should be read as a forecast of whether or where a film grows. Each surface is one small, ideal patch, which is taken to stay as it is. A rate is that of the most reactive site that was found, however scarce, so a face with few such sites can seem as reactive as one with many. Steps, grain boundaries, dirt, later reactions, the precursor's decomposition in the gas and the growth of nuclei are left out, so a ratio of first steps' rates isn't a film's selectivity. This method's transition states missed our check against measurements: r²SCAN+rVV10 put 18 of 19, mostly of small molecules on silicon and metals, lower against the gas than experiments do, and was off by 0.38 eV on average (76% of their mean size, or 3.7 decades in a rate at 250 °C), and rev-vdW-DF2 by 0.30 eV (59%). A second check judged r²SCAN+rVV10's mean errors by pass marks that we fixed beforehand. Its measurements are mostly of small molecules, and its desorptions mostly of weakly bound ones, near 200 K. The 55 free-energy barriers to desorption from metals were 22% off, mostly too high, which passes, but is no better than guessing one value for all (rev-vdW-DF2 was 30% off, mostly too low, and misses). Without Au and Ag r²SCAN+rVV10's error is 32%, which would miss. The 31 on bare oxides and graphite were 18% off, which passes (rev-vdW-DF2 was 29% off, and misses). The 20 prefactors of desorption were 1.5 decades off, mostly too high, which only just passes, but is no better than guessing one value for all. The 16 free-energy barriers to a first reaction on metals were 26% off, mostly too low, which misses (rev-vdW-DF2 was 26% off, mostly too low, and misses). The 14 free-energy barriers to a layer's decomposition on metals were 51% off, mostly too high, which misses, and is no better than guessing one value for all (rev-vdW-DF2 was 50% off, and misses). The worst was four times too high, in a perfect layer that left its fragments no free site, and 3 more layers gave no value. The 10 chances that a precursor reacts at a collision were 4.2 decades off, too high in 8, which misses, and is no better than guessing one value for all (rev-vdW-DF2 was 4.0 decades off, too high in 8, and misses). About half of those references are our estimates from the dose that saturates a face, whereas the calculation is for its best site. The 12 chances that H₂ or CH₄ reacts at a collision with a metal were 1.6 decades off, too high in 12, which passes (rev-vdW-DF2 was 1.0 decades off, too high in 10, and passes). The 43 full layers' densities were 27% off, which misses. On metals the outcome was right for 42 of 43 molecules that react on heating, and 18 of 27 that leave whole, which misses. Another 5 of its slowest cases hadn't ended. No rate was checked for a precursor of Mo, Ru or Hf, on a native oxide, or for any precursor on a layer. The SiOCH slab may not be in its lowest form. ", "definitions": "Energies are electronic ones, in eV, with no zero-point term. A binding energy, a top and a reaction energy count from the surface and the molecule apart, and are negative where they lie lower. A reaction's top is its highest saddle, or what stands in for one, and its products may lie higher still. Its barrier is that top above the whole molecule's bound state, as it's given. No barrier was searched between that state and the gas or a path's start, so the desorption barrier is taken as the binding's size. A reaction's values are those of the site where its path was followed, and its product may lie lower at another. A table of the fastest reaction's rates takes each method's own fastest at each temperature. A star marks what is bound to the surface, and ·H a molecule or ligand that has taken up a hydrogen.", "rates": {"about": "Rates are by transition-state theory, from each named method's energies on r²SCAN+rVV10's structures, with a value for each temperature. The spread is the range of the methods' logarithms. rev-vdW-DF2 and optB88-vdW are close kin, so their agreement shows little. Gases are ideal, with their translation, rigid rotation, symmetry number and spin. Calculated vibrations are r²SCAN+rVV10's harmonic ones, of the whole molecule and of the surface's light atoms that it engages. A small imaginary one counts as real, and any under 50 cm⁻¹ is raised to that. Estimated vibrations come from a rule of ours, which turns a gas's rigid motions into soft vibrations and is fitted to calculated ones, so their prefactors are only typical ones. On 919 calculated states, most of them outside that fit, it misses the free energy's thermal part by 12% on average (about 13-fold in a rate at 280 °C), and by far more with bulky ligands, so it's shifted to match a like calculated state where there is one. Every site is taken to cover 0.2 nm², to match the calculated one, to ignore its neighbours and to trap each molecule that strikes it while it's empty. Desorption follows from that by detailed balance. “At once” marks a constant over kT/h, about 10¹³ s⁻¹, where this theory fails and no spread is given. A reaction's rate is how fast an unreacted site is converted for good, if that were its only reaction. A product can fall back until its by-product leaves, or until a further step uses it up, which is assumed to take a second. Only the time that a site spends unreacted is counted, so a rate can exceed that step's. A reaction with no barrier, whose product lies below the bound molecule, is taken straight from the gas, with no wait as that molecule, so its rate is an upper limit. An H atom that splits off an arriving molecule on a metal is assumed not to return. The rate includes the wait for a molecule, so it can't exceed the collisions, and methods that all reach that limit may still differ on the barrier. Tunnelling, other conformers and a weakly bound molecule's free gliding are left out, so the spread isn't the whole error. These are single steps on an ideal face, and not rates of growth.", "celsius": [150, 250, 350], "pressures_Pa": {"precursor": 10}}, "surfaces": {"Cu(111)": {"is": "bare Cu(111)", "work_function_eV": {"r²SCAN+rVV10": 4.93}}, "SiOCH": {"is": "methylated amorphous SiO₂ (a model of SiOCH), with 2.8 Si–CH₃ and 1.4 OH per nm²", "note": "This is one patch of 1.5 nm² of one glass, whose sites differ from each other and from other patches'. It has strained small rings, and hollows about 5 Å deep. Its methyls are all on top, where a real low-k film also has them inside, and often pores.", "slab's_band_edges_from_the_vacuum_eV": {"r²SCAN+rVV10": {"highest_filled": -7.73, "lowest_empty": -1.43}, "HSE06-D3(BJ)": {"highest_filled": -8.57, "lowest_empty": -1.24}}}}, "precursor_on_the_clean_surfaces": {"Cu(111)": {"cell": "0.88 nm², 64 atoms before the gas, 4×4 k-points and 540 eV", "whole_molecule": {"held_by": "1 bond between its O and the face's Cu and 3 bonds between its Al and the face's Cu", "shortest_distances_Å": {"its O to the face's Cu": 2.02, "its Al to the face's Cu": 2.65}, "its_most_stretched_bond": "Al–O, by 6%", "bader_charge_of_the_bound_molecule_e": 0.03, "binding_energy_eV": {"r²SCAN+rVV10": -1.56, "rev-vdW-DF2": -1.14, "optB88-vdW": -1.29, "spread": "0.42 eV (27%)"}, "vibrations": "calculated", "desorption": {"log10_prefactor_per_second_at_250_C": 18.3, "log10_rate_constant_per_second": {"r²SCAN+rVV10": [0.4, 3.8, 6.1], "rev-vdW-DF2": [5.3, 7.8, 9.5], "optB88-vdW": [3.6, 6.4, 8.3], "spread": [4.9, 4.0, 3.4]}}}, "fastest_reaction_by_r²SCAN+rVV10_at_250_C": {"equation": "AlMe₂(OiPr) → C₅H₁₂AlO* + H*, by C–H scission", "doubts": ["Some of these results are doubtful; see the notes after them."], "sort": "scission of one of its C–H bonds", "lengths_at_its_top_Å": {"C–H, parting": 1.71}, "bader_charge_of_the_gas's_atoms_at_its_end_e": 0.25, "barrier_eV": {"r²SCAN+rVV10": 0.81, "rev-vdW-DF2": 0.79, "optB88-vdW": 0.86, "spread": "0.07 eV (9%)"}, "top_eV": {"r²SCAN+rVV10": -0.74, "rev-vdW-DF2": -0.35, "optB88-vdW": -0.43, "spread": "0.39 eV (53%)"}, "reaction_energy_eV": {"r²SCAN+rVV10": -0.97, "rev-vdW-DF2": -0.57, "optB88-vdW": -0.64, "spread": "0.40 eV (41%)"}, "vibrations": "calculated", "log10_prefactor_per_second_at_250_C": 12.8, "notes_on_the_results": {"doubts": ["By r²SCAN+rVV10 at 250 °C its H could return within a second, so its rate holds only if that H is carried off."]}}, "log10_rate_of_the_fastest_reaction_per_site_per_second": {"r²SCAN+rVV10": [4.3, 4.3, 4.3], "rev-vdW-DF2": [3.9, 3.1, 2.4], "optB88-vdW": [4.0, 3.7, 3.0], "spread": [0.4, 1.2, 1.9]}, "other_reactions": [{"equation": "AlMe₂(OiPr) → AlMe(OiPr)* + Me*", "r²SCAN+rVV10": {"top_eV": -1.24, "reaction_energy_eV": -1.48}, "notes_on_the_results": {"doubts": ["At 250 °C its product mostly falls back."]}}, {"equation": "AlMe₂(OiPr) → AlMe₂* + OiPr*", "r²SCAN+rVV10": {"top_eV": -0.79, "reaction_energy_eV": -0.96}, "notes_on_the_results": {"doubts": ["At 250 °C its product mostly falls back."]}}]}, "SiOCH": {"cell": "1.45 nm², 109 atoms before the gas, 1×1 k-points and 540 eV", "whole_molecule": {"held_by": "1 bond between its Al and the face's O and 1 bond between its O and the face's Si", "shortest_distances_Å": {"its Al to the face's O": 1.84, "its O to the face's Si": 1.77}, "its_most_stretched_bond": "Al–O, by 9%", "bader_charge_of_the_bound_molecule_e": 0.07, "binding_energy_eV": {"r²SCAN+rVV10": -1.47, "rev-vdW-DF2": -1.03, "optB88-vdW": -1.4, "HSE06-D3(BJ)": -1.52, "ωB97M-V": -1.58, "spread": "0.55 eV (37%)"}, "vibrations": "calculated", "desorption": {"log10_prefactor_per_second_at_250_C": 22.0, "log10_rate_constant_per_second": {"r²SCAN+rVV10": [6.4, 9.4, 11.4], "rev-vdW-DF2": [11.6, "at once", "at once"], "optB88-vdW": [7.3, 10.1, 12.0], "HSE06-D3(BJ)": [5.8, 8.9, 11.0], "ωB97M-V": [5.1, 8.3, 10.5], "spread": [6.5, null, null]}}}, "fastest_reaction_by_r²SCAN+rVV10_at_250_C": {"equation": "O–H* + AlMe₂(OiPr) → O–AlMe₂* + iPrOH", "doubts": ["Some of these results are doubtful; see the notes after them."], "sort": "exchange of its OiPr with the face's O–H", "reaction_energy_with_the_by_product_in_the_gas_eV": {"r²SCAN+rVV10": -0.56, "rev-vdW-DF2": -0.51, "optB88-vdW": -0.62, "HSE06-D3(BJ)": -0.65, "ωB97M-V": -0.59, "spread": "0.14 eV (25%)"}, "desorption_barrier_of_the_by_product_eV": {"r²SCAN+rVV10": 1.47, "rev-vdW-DF2": 1.33, "optB88-vdW": 1.51, "HSE06-D3(BJ)": 1.43, "ωB97M-V": 1.46, "spread": "0.18 eV (12%)"}, "vibrations": "calculated", "notes_on_the_results": {"doubts": ["No barrier was found on the path to its product, so its rate is an upper limit."]}}, "log10_rate_of_the_fastest_reaction_per_site_per_second": {"r²SCAN+rVV10": [4.4, 4.3, 4.3], "rev-vdW-DF2": [4.4, 4.3, 4.3], "optB88-vdW": [4.4, 4.3, 4.3], "HSE06-D3(BJ)": [4.4, 4.3, 4.3], "ωB97M-V": [4.4, 4.3, 4.3], "spread": [0.0, 0.0, 0.0]}, "other_reactions": [{"equation": "O–H* + AlMe₂(OiPr) → O–AlMe(OiPr)* + CH₄", "r²SCAN+rVV10": {"top_eV": -0.75, "reaction_energy_with_the_by_product_in_the_gas_eV": -2.27}}]}}, "comparison": {"about": "These are calculated steps on ideal slabs, and no forecast of whether or where a film grows, even where the methods agree. A rule that we built on such steps called 22 of 50 published cases of selective deposition rightly (44%), where always saying “no selectivity” gets 25. What follows comes from the same states as the rates above. The precursor's uptake is how often an empty site gains it for at least a second. Where the bound molecule stays that long, every collision is assumed to count, less any that a calculated saddle before that state turns back. Otherwise it's the collisions times the chance of its likeliest reaction that leaves its central atom there. It has a range where a product can fall back or carry that atom off, or where the whole molecule, if it ignored its neighbours, would fill most sites but leaves within a second, as the further step that uses that state up takes a second or no time. Where r²SCAN+rVV10 has a by-product leave within that second, its calculated exit is the further step, and gives no range.", "log10_of_the_precursor's_uptake_on_Cu(111)_over_that_on_SiOCH": {"r²SCAN+rVV10": [0.0, 0.0, 0.0], "rev-vdW-DF2": [-0.4, "-1.3 to -0.1", "-1.9 to -0.4"], "optB88-vdW": [-0.1, -0.6, "-1.3 to -0.2"], "spread": [0.4, 1.3, 1.9]}, "at_250_C": "By r²SCAN+rVV10, on Cu(111) the precursor is taken up by reacting (AlMe₂(OiPr) → C₅H₁₂AlO* + H*, by C–H scission), at about 10^4 s⁻¹. On Cu(111) that holds only if the H that it loses doesn't return. On SiOCH the precursor is taken up by reacting (O–H* + AlMe₂(OiPr) → O–AlMe₂* + iPrOH), at about 10^4 s⁻¹. On SiOCH DFT didn't search for a barrier on the way to that path's start, so the rate may be too high. Its calculated uptake is within tenfold on the two by r²SCAN+rVV10 and optB88-vdW, but left undecided between the two by rev-vdW-DF2. It's over 1 s⁻¹ on both by all 3 methods."}, "run_times": {"about": "Measured hours of all the calculations that this pair draws on, most of which other records share. A card is a GPU.", "programs": ["dft", "dft", "PET-MAD-S 1.6.0", "simple-dftd3 1.7"], "r²SCAN+rVV10": {"core_hours": 462.93}, "rev-vdW-DF2": {"core_hours": 51.6}, "optB88-vdW": {"core_hours": 53.21}, "HSE06-D3(BJ)": {"core_hours": 15.18, "card_hours": 0.01}, "ωB97M-V": {"core_hours": 29.58, "card_hours": 0.01}, "searches, and other runs": {"core_hours": 171.3, "card_hours": 0.08}}}